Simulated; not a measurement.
{"formula": "Tb3Cu3Sb4", "space_group": "I-43d", "property": "electronic permittivity and Born charges", "method": {"name": "HSE06 perturbation theory, with the ions held, on the structure from r²SCAN", "program": "our DFT code", "known_error": "In our tests of HSE06 on 19 crystals without moments, the electronic permittivity was typically 2% from the measured one, and at worst 35% too low, but no tested crystal had 4f in the core."}, "notes": ["The structure's stability wasn't tested in HSE06.", "The values leave out spin–orbit coupling.", "The remaining notes are on the crystal's structure and ground state.", "Tb is calculated as trivalent, with its 4f electrons held in the core, so their moment and levels are left out. Its PAW file is pslibrary's, regenerated with an added f projector that was set by agreement with VASP.", "With spin–orbit coupling a gap in r²SCAN is usually too narrow, so it needn't be nearer the real one than the gap without.", "The ground state's values with spin–orbit coupling are our DFT code's without it, plus the changes that VASP finds in r²SCAN, since our DFT code can't add it with our PAW files that hold 4f electrons in the core."], "caution": "Some of these results are doubtful; see the notes after them.", "values": {"electronic_permittivity": null, "refractive_index": null, "principal_refractive_indices": null, "birefringence": null, "reflectance_below_the_gap": null, "electronic_polarisability_Å3_per_formula_unit": null, "electronic_permittivity_tensor": null, "born_charges_e": null}, "structure": {"cell": {"a": 9.564}, "sites": [["Tb", "12a", 0.375, 0, 0.25], ["Cu", "12b", 0.875, 0, 0.25], ["Sb", "16c", 0.0787, 0.0787, 0.0787]], "relaxed_in": "r²SCAN", "starting_structure": "a calculated one from the Materials Project"}, "ground_state": {"method": "r²SCAN", "program": "our DFT code", "energy_above_hull_meV_per_atom": 0, "magnetic_order_without_4f_moments": "none"}, "notes_on_the_results": {"notes": ["The numbers that follow are only as calculated, and are too unsure to count as results. The response to a field didn't converge with the k-points of our usual mesh, and no finer one was run.", "Electronic permittivity ε∞, with the ions held: 18.82. Well below the gap and above the vibrations, the mean gives a refractive index of 4.338.", "Born charges in e, as means over directions: Tb +3.51 (principal values +3.22, +3.22 and +4.07), Cu −0.55 (principal values −0.71, −0.71 and −0.24), Sb −2.22 (principal values −2.50, −2.08 and −2.08).", "Where the gap without exact exchange is narrow or closed, as it is here, HSE06's electronic permittivity can be far off.", "The remaining notes are on the crystal's structure and ground state.", "The ground state's band edges weren't searched for again with spin–orbit coupling, so its gap with that may be too wide.", "Without spin–orbit coupling, a narrow gap in r²SCAN of a compound of Sb, Te, Hg or Tl can be too wide as well as too narrow."]}, "run_times": {"this_property": ["Our DFT code, HSE06 single point (20 atoms, 3×3×3 k-mesh): 2.2 min on 16 vCPUs (Intel Xeon).", "Our DFT code, HSE06 DFPT permittivity and Born charges with their ground state (20 atoms, 3×3×3 k-mesh): 8.6 min on 32 vCPUs (Intel Xeon).", "Together these used 5.2 vCPU-hours."]}}